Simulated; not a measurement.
{"formula": "BaSrMgBi2", "space_group": "Cmc2_1", "property": "phonon spectrum", "method": {"name": "harmonic phonons by finite displacements in r²SCAN+rVV10", "program": "The DFT code for the forces and phonopy 4.13 for the interpolation, with our own scripts for the force constants and sums", "known_error": "In our tests of r²SCAN on insulators without moments, the highest optical frequency at Γ, without any longitudinal shift, was typically 1.3% from the measured one (91 crystals) and the entropy at 298 K 1.2% (62), with nine in ten within about 6 and 4%, but one soft polar mode was 30% too low."}, "notes": ["The force constants are from frozen waves at 6 distinct wavevectors, on a superlattice that is at least 9 Å across.", "The LO–TO splitting is from Born charges and ε∞ found by perturbation theory with r²SCAN.", "The optical frequencies at Γ are without the shift of the longitudinal modes.", "On a superlattice under 10 Å across the displacements may be off by 5% or more, since it has few of the long waves on which they rest.", "The sums over the modes are given whether or not the crystal survives to each temperature, and leave out anharmonicity and thermal expansion.", "An instability between the calculated wavevectors could be missed, as could a weak one to a uniform strain.", "The Debye temperature is that of a Debye spectrum with the same mean frequency, and can lie far from the usual one, which rests on the sound waves.", "The dispersion's lines are in the reciprocal axes of the conventional cell, and run from Γ up to the wave that doubles the primitive cell. A point with * is interpolated, which is least sure for the lowest branches, and can make a real mode imaginary. At ζ = 0 the longitudinal modes have their shift for that direction. On a superlattice under 10 Å across, a low mode with * can be off by half or more, as one was in our test of HfVGe.", "Wavevectors q are in the reciprocal axes of the conventional cell. After ≡ comes the shortest equivalent one.", "The vibrations are calculated without spin–orbit coupling, which can shift them with such heavy atoms.", "The remaining notes are on the crystal's structure and ground state.", "The ground state's two gaps alone don't show whether spin–orbit coupling has inverted the bands.", "Without spin–orbit coupling, the gap in r²SCAN+rVV10 of a compound of Pb, Bi or Po can be far wider than the real one, as it is in PbTe and Bi₂Te₃.", "With spin–orbit coupling a gap in r²SCAN+rVV10 is usually too narrow, unless the bands are inverted, so it needn't be nearer the real one than the gap without."], "structure": {"cell": {"a": 4.951, "b": 18.918, "c": 7.881}, "sites": [["Ba", "4a", 0, 0.201, 0], ["Sr", "4a", 0, 0.0228, 0.3029], ["Mg", "4a", 0, 0.4067, 0.1404], ["Bi", "4a", 0, 0.1667, 0.5471], ["Bi", "4a", 0, 0.4382, 0.5183]], "relaxed_in": "r²SCAN+rVV10", "starting_structure": "a guess, made by putting other elements into another crystal's structure, and relaxing or resizing it with learned potentials"}, "values": {"has_imaginary_modes": false, "highest_frequency_cm-1": 249, "optical_frequencies_at_gamma_cm-1": [46, 47, 51, 51, 57, 62, 68, 70, 77, 77, 77, 82, 84, 91, 93, 104, 105, 112, 118, 120, 131, 154, 183, 221, 224, 230, 230], "highest_longitudinal_frequency_at_gamma_cm-1": 239, "frequencies_at_zone_boundary_cm-1": {"q = (1, 0, 0) ≡ (0, 1, 0)": [21, 35, 35, 41, 45, 52, 54, 55, 57, 67, 68, 71, 73, 80, 80, 83, 96, 101, 104, 109, 117, 120, 120, 133, 155, 179, 224, 226, 230, 230], "q = (1, 0, 1/2) ≡ (0, 1, 1/2)": [23, 23, 46, 46, 54, 54, 58, 58, 59, 59, 72, 72, 74, 74, 81, 81, 97, 97, 107, 107, 114, 114, 127, 127, 172, 172, 227, 227, 230, 230], "q = (0, 0, 1/2)": [24, 24, 38, 38, 38, 38, 62, 62, 67, 67, 73, 73, 77, 77, 82, 82, 92, 92, 110, 110, 114, 114, 125, 125, 174, 174, 227, 227, 230, 230], "q = (1/2, 1/2, 1/2)": [28, 28, 52, 52, 58, 58, 64, 64, 68, 68, 72, 72, 79, 79, 88, 88, 94, 94, 108, 108, 112, 112, 123, 123, 172, 172, 212, 212, 245, 245], "q = (1/2, 1/2, 0)": [41, 41, 46, 55, 55, 57, 62, 63, 68, 68, 70, 73, 77, 86, 86, 88, 94, 96, 100, 108, 109, 112, 113, 136, 162, 177, 204, 216, 239, 249]}, "dispersion_cm-1": {"(ζ, 0, 0)": {"ζ = 0": [0, 0, 0, 46, 47, 51, 51, 57, 62, 68, 70, 77, 77, 80, 82, 84, 91, 93, 104, 105, 112, 118, 131, 137, 154, 183, 221, 224, 230, 239], "ζ = 1/2*": [41, 42, 46, 50, 57, 61, 61, 63, 67, 68, 72, 72, 77, 82, 88, 91, 93, 95, 100, 107, 109, 112, 113, 136, 162, 177, 204, 216, 239, 249], "ζ = 1": [21, 35, 35, 41, 45, 52, 54, 55, 57, 67, 68, 71, 73, 80, 80, 83, 96, 101, 104, 109, 117, 120, 120, 133, 155, 179, 224, 226, 230, 230]}, "(0, ζ, 0)": {"ζ = 0": [0, 0, 0, 46, 48, 51, 51, 57, 62, 68, 70, 77, 77, 78, 83, 84, 91, 104, 105, 111, 112, 120, 120, 133, 154, 183, 224, 226, 230, 230], "ζ = 1/2*": [13, 20, 26, 41, 50, 51, 54, 57, 57, 67, 71, 73, 77, 78, 81, 84, 93, 103, 104, 110, 115, 120, 120, 133, 155, 181, 224, 226, 230, 230], "ζ = 1": [21, 35, 35, 41, 45, 52, 54, 55, 57, 67, 68, 71, 73, 80, 80, 83, 96, 101, 104, 109, 117, 120, 120, 133, 155, 179, 224, 226, 230, 230]}, "(0, 0, ζ)": {"ζ = 0": [0, 0, 0, 47, 47, 51, 52, 60, 62, 68, 70, 77, 77, 78, 82, 84, 92, 93, 104, 107, 118, 119, 120, 131, 164, 183, 221, 225, 230, 230], "ζ = 1/4*": [15, 21, 21, 41, 43, 48, 51, 63, 67, 70, 70, 74, 77, 80, 80, 82, 92, 94, 108, 108, 115, 118, 121, 129, 167, 181, 224, 227, 230, 230], "ζ = 1/2": [24, 24, 38, 38, 38, 38, 62, 62, 67, 67, 73, 73, 77, 77, 82, 82, 92, 92, 110, 110, 114, 114, 125, 125, 174, 174, 227, 227, 230, 230]}}, "density_of_states": {"bin_width_cm-1": 20, "percent_of_modes": [1, 7, 15, 23, 14, 14, 6, 0, 6, 0, 4, 7, 2]}, "mean_frequency_cm-1": 104, "mean_frequency_by_element_cm-1": {"Ba": 72, "Sr": 108, "Mg": 198, "Bi": 70}, "debye_temperature_of_the_mean_frequency_K": 199, "widest_gap_cm-1": 21, "branch_groups": [{"branches": 24, "range_cm-1": [0, 137], "kinetic_energy_percent": {"Bi": 49, "Ba": 25, "Sr": 24}}, {"branches": 2, "range_cm-1": [154, 183], "kinetic_energy_percent": {"Mg": 85}}, {"branches": 4, "range_cm-1": [204, 249], "kinetic_energy_percent": {"Mg": 93}}], "zero_point_energy_meV_per_atom": 19.3, "vibrational_free_energy_meV_per_atom": {"50 K": 17, "100 K": 9, "200 K": -22, "298 K": -65, "600 K": -240, "1000 K": -533}, "vibrational_entropy_J_per_K_mol_atoms": {"50 K": 9.6, "100 K": 21.6, "200 K": 37.0, "298 K": 46.6, "600 K": 63.7, "1000 K": 76.4}, "isochoric_heat_capacity_J_per_K_mol_atoms": {"50 K": 13.8, "100 K": 20.3, "200 K": 23.5, "298 K": 24.3, "600 K": 24.8, "1000 K": 24.9}, "isochoric_specific_heat_at_298_K_J_per_g_K": 0.182, "mean_on_site_force_constant_N_per_m": {"Ba": 46, "Sr": 66, "Mg": 59, "Bi": 72}, "rms_displacement_along_one_axis_at_298_K_Å": {"Ba": 0.135, "Sr": 0.115, "Mg": 0.123, "Bi": 0.114}, "rms_displacement_along_one_axis_at_0_K_Å": {"Ba": 0.045, "Sr": 0.046, "Mg": 0.063, "Bi": 0.037}, "rms_displacement_by_axis_at_298_K_Å": {"Ba": {"a": 0.116, "b": 0.112, "c": 0.17}, "Sr": {"a": 0.107, "b": 0.133, "c": 0.104}, "Mg": {"a": 0.109, "b": 0.12, "c": 0.138}, "Bi": {"a": 0.097, "b": 0.109, "c": 0.133}}}, "ground_state": {"method": "r²SCAN+rVV10", "program": "dft", "energy_above_hull_meV_per_atom": 0, "magnetic_order": "none"}, "notes_on_the_results": {"notes": ["The zone's boundary is listed only where a wave doubles the cell. The softest mode there has 73% of its kinetic energy on Bi and 17% on Sr, and moves the atoms mostly along c."]}, "run_times": {"this_property": ["r²SCAN+rVV10 single point, 81 runs: from 13 s (10 atoms, 192 k-points) to 62 s (20 atoms, 96 k-points) on 16 vCPUs (AMD EPYC), summing to 59 min.", "r²SCAN DFPT permittivity and Born charges with their ground state (10 atoms, 60 k-points, 360-point k-mesh for the density and further k-points of its own for the field's response): 2.8 min on 16 vCPUs (AMD EPYC).", "phonopy, phonon spectrum and thermal properties from given force constants (10 atoms): 2 s on 4 vCPUs (Intel Xeon).", "phonopy, phonon density of states from given force constants (10 atoms): 2 s on 4 vCPUs (Intel Xeon).", "phonopy, phonon dispersion from given force constants (10 atoms): 1 s on 4 vCPUs (Intel Xeon).", "Together these used 16 vCPU-hours."]}}